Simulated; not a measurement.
{"what": "The passage of one Ga atom through monolayer 1H-MoS₂ with one Mo vacancy.", "series": ["Metals through monolayer 1H-MoS₂ with one Mo vacancy (the metal changes)", "Ga through openings in monolayer 1H-MoS₂ (the opening changes)", "Ga through sheets with one metal vacancy (the sheet changes)"], "method": "Plane-wave PAW DFT in our DFT code, with a smooth cutoff about 450 eV, Gaussian smearing of 0.01 eV, a dipole correction and a search for lower electronic states at each minimum and top. Structures, and every value that names no other method, are from r²SCAN+rVV10 on Γ alone, at its own lattice constant. The values of HSE06+rVV10, rev-vdW-DF2, RPBE are single points at those structures, and not their own minima or saddles. HSE06's rVV10 has our DFT code's own fitted damping. RPBE has no dispersion. Each value under energies includes the change that r²SCAN+rVV10 gave on a Γ-centred 3×3 k-mesh. The periodic cell is neutral, with one guest, and the sheet free-standing, with no substrate, metal film or field. Energies are static, with no zero-point or thermal terms, and with collinear spin and no spin–orbit coupling.", "search": "The learned potential PET-MAD-S 1.6 proposed the structures: it dropped the atom on up to ten spots of each face (or of one, where they're alike) and put it at 16 random places in the sheet, all within 2.4 Å of the defect's middle. The minima and tops given here were then relaxed in r²SCAN+rVV10, with every atom free and the cell fixed, the tops by a climbing elastic band. The atom was also dropped into the widest channel in r²SCAN+rVV10 itself. The path is the lowest over all those hops, which may be joined through copies by symmetry. Hops that looked far lower than the highest weren't climbed. No path was tried on which the atom stays behind in place of one of the sheet's, so a lower route may exist.", "lab_check": "The barriers are unchecked, as we found no measured one for a metal's passage through a known opening. Against related measurements, mostly on supported sheets or bulk crystals, r²SCAN+rVV10 missed two of our marks. Taking a top under the free atom's energy plus 0.3 eV as passable, it gave 4 of 5 reported outcomes (3 of them inferred with DFT's help), but not the only one that was blocked, Au at bilayer silica. For K on graphene it gave a binding 46% (0.46 eV) stronger, and a height just over 7% lower, than those on graphite, against marks of 25% and 7%. It met our marks on 6 bond lengths in graphene's holes (1.2% off on average; 4 are EXAFS fits of N-doped carbon powders) and on adatoms' sites and magnetism (5 of 6 right, but not Co's site).", "known_errors": "The search can miss a lower path or minimum. A second one, with other random starts and twice the effort, moved 5 of 58 random cases' barriers by over 0.1 eV: one down by 0.4 eV (53%), and four up by 8 to 14%. Another learned potential led DFT to a barrier over 0.1 eV lower in 2 of 27 (by 4 to 5%), and to such a deeper minimum in 1 of 28 (by 7% of its binding). Cells about twice as large moved 10 barriers by 0.05 eV on average (1.5% of their mean, but 45% of the smallest), and their binding energies by up to 7%, though the cases that depend most on the k-mesh weren't among them. In 4 cases VASP, on the same structures, differed by up to 0.02 eV in the barrier (at most 8%) and up to 0.13 eV in the binding energy (29% of that one).", "definitions": "A minimum counts if the guest has pulled none of the sheet's atoms from its place and lies within 3.2 Å of the defect's axis, or else only where no other was found. A landing is the lowest such one that an atom dropped from that side relaxed into, which can lie within the sheet, or at which the proposed paths stopped at over 2.1 Å from the middle on that side, if the way from there has the same top. A barrier is the path's top over that landing, so it leaves out the energy to get away again afterwards. The binding energy is the free atom's and the empty sheet's, less that of the deepest minimum that counts, which needn't lie on the path. A height is over the sheet's middle plane, as that lies about the atom. The solid metal is α-Ga.", "empty_sheet": {"cell": "Mo26S54", "unstrained_lattice_constant_A": 3.172, "faces_are_alike": true, "widest_straight_channel_radius_to_the_nuclei_A": 1.92, "cell_moment_muB": {"r²SCAN+rVV10": 0.0, "HSE06+rVV10": 0.0, "rev-vdW-DF2": 0.0, "RPBE": 0.0}, "highest_filled_and_lowest_empty_level_from_the_upper_vacuum_eV": {"r²SCAN+rVV10": [-5.96, -5.46], "HSE06+rVV10": [-6.27, -5.38]}, "about": "This is the lowest form that was found from starts near the plain cut. One whose atoms have hopped to other sites could be lower.", "largest_move_as_the_opening_relaxed_A": 0.09}, "free_atom_moment_muB": {"r²SCAN+rVV10": 1.0, "HSE06+rVV10": 1.0, "rev-vdW-DF2": 1.0, "RPBE": 1.0}, "outcome": "From above the atom relaxes as far as it does from below, so no barrier was found on the way in. What holds it back is the depth of its minimum. In r²SCAN+rVV10 the opening holds the atom 4.4 eV more tightly than the perfect sheet does, so getting away costs more than passing.", "energies": {"barrier_from_above_eV": {"r²SCAN+rVV10": 0.0}, "binding_energy_eV": {"r²SCAN+rVV10": 5.81, "HSE06+rVV10": 6.5, "rev-vdW-DF2": 4.9, "RPBE": 4.32}, "deepest_minimum_over_the_solid_metal_eV": {"r²SCAN+rVV10": -2.78}, "deepest_minimum_over_an_adatom_on_the_perfect_sheet_eV": {"r²SCAN+rVV10": -4.39, "HSE06+rVV10": -4.99, "rev-vdW-DF2": -3.59, "RPBE": -3.56}}, "agreement": {"binding_energy": "The 4 functionals span 2.18 eV (38% of r²SCAN+rVV10's value), and agree on the sign."}, "landing_from_above": {"height_A": -0.0, "nearest_neighbours_A": {"S": [2.45, 2.45, 2.45, 2.45, 2.45, 2.45]}, "guest_hirshfeld_moment_muB": 0.09, "guest_bader_charge_e": 1.31, "largest_move_of_a_sheet_atom_A": 0.09, "cell_moment_muB": {"r²SCAN+rVV10": 3.0, "HSE06+rVV10": 3.0, "rev-vdW-DF2": 3.0, "RPBE": 3.0}, "highest_filled_and_lowest_empty_level_from_the_upper_vacuum_eV": {"r²SCAN+rVV10": [-5.97, -5.35], "HSE06+rVV10": [-6.28, -5.17]}}, "structures": {"about": "Cartesian positions in Å, from r²SCAN+rVV10, of the guest and of 24 of the sheet's atoms about its way.", "cell": [[14.276, 8.242, 0.0], [-14.276, 8.242, 0.0], [0.0, 0.0, 17.0]], "empty": ["Mo 3.17 -0.05 0.00", "S 4.79 -0.93 1.55", "S 4.79 -0.93 -1.55", "S -3.13 1.81 1.54", "S -3.13 1.81 -1.54", "S 1.66 -0.96 1.57", "S 1.66 -0.96 -1.57", "Mo -1.54 2.77 0.00", "S 0.00 1.92 1.57", "S 0.00 1.92 -1.57", "S -1.59 4.62 1.55", "S -1.59 4.62 -1.55", "Mo 1.54 2.77 0.00", "S 3.13 1.81 1.55", "S 3.13 1.81 -1.55", "S 1.59 4.61 1.55", "S 1.59 4.61 -1.55", "Mo -1.63 -2.72 0.00", "S 0.00 -3.61 1.55", "S 0.00 -3.61 -1.55", "Mo 1.63 -2.72 0.00", "Mo -3.17 -0.05 0.00", "S -1.66 -0.96 1.57", "S -1.66 -0.96 -1.57"], "landing_from_above": ["Ga 0.00 0.00 0.00", "Mo 3.25 -0.03 0.00", "S 4.80 -0.93 1.57", "S 4.80 -0.93 -1.57", "S -3.16 1.83 1.54", "S -3.16 1.83 -1.54", "S 1.65 -0.95 1.54", "S 1.65 -0.95 -1.54", "Mo -1.60 2.83 0.00", "S 0.00 1.91 1.54", "S 0.00 1.91 -1.55", "S -1.59 4.63 1.57", "S -1.59 4.63 -1.57", "Mo 1.60 2.83 0.00", "S 3.16 1.83 1.54", "S 3.16 1.83 -1.54", "S 1.59 4.63 1.57", "S 1.59 4.63 -1.57", "Mo -1.65 -2.81 0.00", "S 0.00 -3.66 1.54", "S 0.00 -3.66 -1.54", "Mo 1.65 -2.81 0.00", "Mo -3.26 -0.03 0.00", "S -1.65 -0.95 1.54", "S -1.65 -0.95 -1.55"]}, "run_times": ["relaxation with r²SCAN+rVV10 in our DFT code (3 atoms): 6 s on 8 vCPUs (AMD EPYC).", "starting structures, relaxed by the learned potential PET-MAD-S 1.6 (80 atoms): 63 s on 4 vCPUs (AMD EPYC).", "r²SCAN+rVV10 relaxations in our DFT code, with searches for lower electronic states, 25 runs (80 to 81 atoms): 99 to 829 s each on 16 vCPUs (AMD EPYC).", "a search for resting places and paths, by the learned potential PET-MAD-S 1.6 (81 atoms): 271 s on 8 vCPUs (AMD EPYC).", "single points in our DFT code, with searches for lower electronic states, by r²SCAN+rVV10, rev-vdW-DF2, RPBE, 3 runs (1 to 81 atoms): 396 to 1,229 s each on 16 vCPUs (AMD EPYC).", "HSE06+rVV10 single point in our DFT code, started from r²SCAN+rVV10's, with searches for lower electronic states, 3 runs (1 to 81 atoms): 32 to 50 s each on one H200.", "r²SCAN+rVV10 relaxation of the solid metal in our DFT code (4 atoms): 25 s on 8 vCPUs (AMD EPYC)."]}